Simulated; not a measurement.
{"formula": "La4AuN2", "space_group": "Cmcm", "property": "electric field gradients and quadrupole couplings", "method": {"name": "r²SCAN", "program": "dft", "known_error": "In our tests on 74 crystals, none a known magnet or with a U, 83 quadrupole couplings lay typically 10% from the measured ones, but small ones can be far off, and in four salts with nearly degenerate d orbitals Fe's Mössbauer splittings were mostly 1.6 to 3 times too large."}, "notes": ["The gradients are for atoms at rest. Vzz is the tensor's principal value of largest size. A coupling is the size of eQVzz/h, for the isotope's tabulated quadrupole moment Q (Stone, IAEA, INDC(NDS)-0833, 2021). A site's number counts its element's sites in the structure's order. The gradients are calculated with harder PAW data than usual, which can change the gradients at elements other than Au by about a tenth.", "Spin–orbit coupling is left out, which can move the gradients at and beside Au. In our tests it moved some heavy elements' by next to nothing, and Bi's in Bi₂Se₃ by over half.", "At La1, La2, La3 and N, a coarser mesh of k-points may change the gradient by up to a quarter, or by 0.04 × 10²¹ V/m² where it is small.", "The gradients are those of the magnetic state, whose order, uneven filling of the orbitals or slight distortion can give a site a gradient or an asymmetry that the structure's symmetry forbids. Where it makes a site's atoms differ, the largest is given. An NQR line leaves out the hyperfine field of that order, which would split it.", "The remaining notes are on the crystal's structure and ground state.", "r²SCAN can give a metal moments that are too large, or that the real one lacks, and can choose the wrong order."], "caution": "The crystal's structure or ground state is in some doubt; see the notes after the results.", "structure": {"cell": {"a": 3.795, "b": 12.73, "c": 13.81}, "sites": [["La", "4a", 0, 0, 0], ["La", "4c", 0, 0.4288, 0.25], ["La", "8f", 0, 0.2627, 0.6073], ["Au", "4c", 0, 0.1107, 0.25], ["N", "8f", 0, 0.3607, 0.049]], "relaxed_in": "r²SCAN", "starting_structure": "a calculated one from the Alexandria database"}, "values": {"sites": {"La1": {"Vzz_1e21_V_per_m2": 17.8, "asymmetry": 0.01, "isotope": "139La", "quadrupole_coupling_size_MHz": 88.5, "highest_NQR_line_MHz": 19.0}, "La2": {"Vzz_1e21_V_per_m2": -14.6, "asymmetry": 0.21, "isotope": "139La", "quadrupole_coupling_size_MHz": 72.5, "highest_NQR_line_MHz": 15.5}, "La3": {"Vzz_1e21_V_per_m2": 8.43, "asymmetry": 0.58, "isotope": "139La", "quadrupole_coupling_size_MHz": 42.0, "highest_NQR_line_MHz": 8.68}, "N": {"Vzz_1e21_V_per_m2": 1.08, "asymmetry": 0.09, "isotope": "14N", "quadrupole_coupling_size_MHz": 0.533, "highest_NQR_line_MHz": 0.412}}}, "ground_state": {"method": "r²SCAN", "program": "dft", "energy_above_hull_meV_per_atom": 95, "magnetic_order": "ferromagnetic", "kind_of_order_is_decided_in_this_method": false}, "notes_on_the_results": {"notes": ["By Löwdin's projections, Au's d orbitals hold 9.53 electrons, and dxy + dx²−y² − (dxz + dyz)/2 − dz² is −0.01, with z along the axis of Vzz. These counts move charge from anions to cations, so they compare only between sites with like neighbours, and to about 0.03 electron. A positive imbalance makes Vzz more positive, but uneven p orbitals, which aren't counted, often outweigh it.", "The remaining notes are on the crystal's structure and ground state.", "The magnetic order is undecided, since a rougher run with opposed spins, which are slight within the atomic spheres, ended near or below parallel spins and wasn't followed up."]}, "run_times": {"this_property": ["r²SCAN single point with electric field gradients, 2 runs (14 atoms, spin-polarised, 800 eV cutoff): 2.0 min (324 k-points) and 2.8 min (640 k-points) on 16 vCPUs (AMD EPYC).", "r²SCAN single point (14 atoms, 324 k-points, spin-polarised): 78 s on 16 vCPUs (AMD EPYC).", "Together these used 98 vCPU-minutes."]}}